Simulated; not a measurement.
{"material": "ScCo on AlSb(001)", "family": "metallic compounds on III–V and II–VI semiconductors", "design": {"semiconductor": "AlSb", "face": "(001)", "contact": "ScCo"}, "name": "ScCo on AlSb(001)", "semiconductor": "AlSb", "semiconductor_face": "(001)", "contact": "ScCo", "contact_structure": "relaxed from COD 1523971", "contact_space_group": "Pm-3m", "spin": "none, so any magnetic order is left out", "terminating_element": null, "segregated_element": null, "method": "Periodic cells of alternating semiconductor and contact, each with two interfaces and its own orientation of the contact, which takes the strain. The learned potential PET-MAD chose each cell's endings and arrangement. Our DFT code then relaxed all but the semiconductor's middle in r²SCAN (PAW, 480 eV). A barrier joins r²SCAN's Fermi level to the bulk's HSE06 band edges through the electrostatic potential in that middle, with spin–orbit coupling in the valence edge. It and the interface energy are means of the cell's two interfaces. The interface energy is against the bulk semiconductor and the strained contact, whose strain energy is the learned potential's, at the chemical potentials given, which are in the middle of any range that is left free, and against the pure element for any added atoms. That with no reservoir has each cell at the potentials that favour it least, of those that the two crystals allow. A relaxation has settled once its forces are under 0.12 eV/Å and the next step promises under 0.03 eV, or once they are under 0.35 eV/Å and two steps have gained under 0.03 eV.", "check_against_measurements": {"summary": "This method failed its comparison with measurements on such contacts. Against 47 published barriers of cleanly laid contacts on III–V crystals, nearly all pure metals and two on an antimony-covered face, it was 0.30 eV off (root mean square), and 0.19 eV too low on average. The difference between two contacts on one crystal was 0.22 eV off, which is worse than the 0.17 eV of predicting none, though the difference between two semiconductors under one metal did beat that. These compounds, the ordered alloys and interface energies are unchecked. So these values are this method's, and aren't known to be a real contact's.", "properties": {}}, "notes": ["every interface is clean and at 0 K; the search lets the outer 3 to 4 Å of each crystal mix, which for a reactive metal can take up most or all of the contact, as that may be only 11 Å thick", "the search is short and can miss the lowest arrangement, and the barriers have no image lowering or band bending", "the k-mesh is shifted to leave out the zone's centre, so states at a band's very edge aren't sampled; a negative barrier means that the Fermi level lies in the band, and its size is rough", "VASP supplied the band edges' small steps from the k-mesh to the true extrema, and the spin–orbit shift"], "caution": "Some of these results are doubtful; see the notes after them.", "electron_barrier_eV": 0.85, "hole_barrier_eV": 0.72, "hse06_band_gap_eV": 1.57, "interface_energy_J_per_m2": 0.39, "interface_energy_with_no_reservoir_J_per_m2": 0.66, "values_are": "means over the cells", "cells_without_a_result": 0, "barrier_standard_error_eV": 0.1, "barrier_standard_error_is": "from the 0.14 eV by which such a contact's cells usually scatter", "chemical_potentials_against_the_elements_eV": {"Al": -0.27, "Sb": -0.27, "Sc": -0.32, "Co": -0.32}, "cells": [{"contact_face": "(100)", "contact_strains_percent": [-1.5, -1.5], "area_angstrom2": 38.2, "formula": "Al16Co16Sb16Sc18", "electron_barrier_eV": 0.77, "hole_barrier_eV": 0.8, "interface_energy_J_per_m2": 0.4, "k_mesh": [4, 4, 1], "largest_force_eV_per_angstrom": 0.036, "relaxation_settled": true, "thickest_mixed_layer_angstrom": 0.2, "contact_atoms": 34, "contact_atoms_over_3.6_angstrom_from_the_semiconductors": 18, "structure_from_the_learned_potential": {"lattice_angstrom": [[4.37, 4.37, 0.0], [-4.37, 4.37, 0.0], [-4.36, -0.008, 38.208]], "species": ["Sc", "Sc", "Sc", "Sc", "Co", "Co", "Co", "Co", "Al", "Sc", "Sc", "Sc", "Sb", "Sb", "Al", "Al", "Sb", "Sb", "Al", "Al", "Sb", "Sb", "Al", "Al", "Sb", "Sb", "Al", "Al", "Sb", "Sb", "Al", "Al", "Sb", "Sb", "Al", "Al", "Sb", "Sb", "Al", "Al", "Sb", "Sb", "Sc", "Sc", "Sc", "Al", "Co", "Co", "Co", "Co", "Sc", "Sc", "Sc", "Sc", "Co", "Co", "Co", "Co", "Sc", "Sc", "Sc", "Sc", "Co", "Co", "Co", "Co"], "cartesian_positions_angstrom": [[2.188, 6.557, -15.25], [0.006, 0.005, -15.224], [0.001, 4.373, -15.223], [2.19, 2.193, -15.201], [2.188, 4.368, -13.646], [-2.181, 4.379, -13.648], [0.026, 2.19, -13.554], [-0.02, 6.56, -13.553], [-2.185, 6.557, -12.276], [2.186, 6.56, -12.162], [0.001, 4.376, -12.064], [4.369, 4.374, -12.066], [-2.186, 4.434, -10.066], [2.185, 4.306, -10.068], [-4.371, 4.372, -8.483], [-0.0, 4.372, -8.482], [-0.01, 2.187, -6.961], [0.012, 6.558, -6.961], [-2.185, 2.185, -5.408], [2.185, 2.185, -5.408], [-2.185, 4.37, -3.863], [2.185, 4.37, -3.863], [0.0, 0.0, -2.318], [0.0, 4.37, -2.318], [0.0, 2.185, -0.772], [0.0, 6.555, -0.772], [2.185, 6.555, 0.772], [2.185, 2.185, 0.772], [-2.185, 4.37, 2.318], [2.185, 4.37, 2.318], [0.0, 0.0, 3.863], [0.0, 4.37, 3.863], [0.0, 2.185, 5.408], [0.0, 6.555, 5.408], [-2.186, 2.184, 6.95], [2.184, 2.184, 6.936], [2.185, 4.354, 8.495], [-2.184, 4.383, 8.496], [-0.001, 8.738, 10.013], [-0.0, 4.366, 10.015], [0.073, 6.553, 11.597], [-0.058, 2.182, 11.601], [0.016, 4.37, 13.597], [-4.357, 4.365, 13.597], [-2.173, 6.55, 13.693], [-2.167, 2.184, 13.81], [-2.17, 4.345, 15.087], [2.2, 4.388, 15.087], [0.019, 6.552, 15.179], [0.012, 2.181, 15.181], [-2.17, 2.18, 16.734], [0.013, 4.366, 16.757], [-4.355, 4.366, 16.757], [-2.171, 6.551, 16.784], [0.021, 6.55, 18.325], [2.199, 4.373, 18.303], [-2.171, 4.358, 18.304], [0.007, 2.18, 18.325], [0.014, 4.366, 19.871], [-2.171, 6.551, 19.871], [-2.171, 2.181, 19.871], [-4.356, 4.366, 19.871], [0.021, 6.551, 21.437], [2.199, 4.372, 21.415], [-2.171, 4.359, 21.415], [0.007, 2.181, 21.437]]}, "structure_relaxed_in_r2scan": {"lattice_angstrom": [[4.37, 4.37, 0.0], [-4.37, 4.37, 0.0], [-4.363, -0.003, 38.238]], "species": ["Sc", "Sc", "Sc", "Sc", "Co", "Co", "Co", "Co", "Al", "Sc", "Sc", "Sc", "Sb", "Sb", "Al", "Al", "Sb", "Sb", "Al", "Al", "Sb", "Sb", "Al", "Al", "Sb", "Sb", "Al", "Al", "Sb", "Sb", "Al", "Al", "Sb", "Sb", "Al", "Al", "Sb", "Sb", "Al", "Al", "Sb", "Sb", "Sc", "Sc", "Sc", "Al", "Co", "Co", "Co", "Co", "Sc", "Sc", "Sc", "Sc", "Co", "Co", "Co", "Co", "Sc", "Sc", "Sc", "Sc", "Co", "Co", "Co", "Co"], "cartesian_positions_angstrom": [[2.187, 6.558, -15.274], [0.003, 0.004, -15.241], [0.002, 4.373, -15.241], [2.188, 2.189, -15.214], [2.188, 4.381, -13.656], [-2.183, 4.367, -13.654], [0.028, 2.188, -13.582], [-0.024, 6.558, -13.582], [-2.184, 6.559, -12.245], [2.186, 6.558, -12.156], [0.001, 4.374, -12.078], [4.37, 4.373, -12.078], [-2.185, 4.425, -10.034], [2.186, 4.319, -10.034], [-4.37, 4.371, -8.459], [0.0, 4.371, -8.459], [-0.006, 2.186, -6.942], [0.007, 6.556, -6.942], [-2.185, 2.185, -5.408], [2.185, 2.185, -5.408], [-2.185, 4.37, -3.863], [2.185, 4.37, -3.863], [0.0, 0.0, -2.318], [0.0, 4.37, -2.318], [0.0, 2.185, -0.772], [0.0, 6.555, -0.772], [2.185, 6.555, 0.772], [2.185, 2.185, 0.772], [-2.185, 4.37, 2.318], [2.185, 4.37, 2.318], [0.0, 0.0, 3.863], [0.0, 4.37, 3.863], [0.0, 2.185, 5.408], [0.0, 6.555, 5.408], [-2.186, 2.186, 6.947], [2.185, 2.186, 6.937], [2.183, 4.362, 8.478], [-2.187, 4.381, 8.478], [-0.002, 8.743, 9.994], [-0.002, 4.372, 9.994], [0.057, 6.558, 11.567], [-0.052, 2.187, 11.571], [0.01, 4.374, 13.612], [-4.362, 4.37, 13.612], [-2.178, 6.557, 13.689], [-2.174, 2.187, 13.778], [-2.175, 4.346, 15.114], [2.195, 4.398, 15.114], [0.003, 6.556, 15.187], [0.018, 2.186, 15.187], [-2.175, 2.186, 16.745], [0.01, 4.371, 16.773], [-4.36, 4.371, 16.773], [-2.175, 6.557, 16.805], [0.02, 6.556, 18.327], [2.195, 4.381, 18.313], [-2.175, 4.362, 18.313], [-0.0, 2.186, 18.327], [0.01, 4.371, 19.884], [-2.175, 6.556, 19.884], [-2.175, 2.186, 19.884], [-4.36, 4.371, 19.884], [0.02, 6.556, 21.455], [2.195, 4.381, 21.441], [-2.175, 4.361, 21.441], [0.0, 2.186, 21.455]]}}, {"contact_face": "(110)", "contact_strains_percent": [4.4, -1.5], "area_angstrom2": 57.3, "formula": "Al22Co21Sb27Sc26", "electron_barrier_eV": 0.92, "hole_barrier_eV": 0.65, "interface_energy_J_per_m2": 0.38, "rough_electron_barriers_at_the_semiconductors_upper_and_lower_faces_from_the_field_in_its_middle_eV": [0.78, 1.07], "k_mesh": [4, 4, 1], "largest_force_eV_per_angstrom": 0.056, "relaxation_settled": true, "thickest_mixed_layer_angstrom": 0.8, "contact_atoms": 47, "contact_atoms_over_3.6_angstrom_from_the_semiconductors": 25, "structure_from_the_learned_potential": {"lattice_angstrom": [[4.37, 4.37, 0.0], [-8.74, 4.37, 0.0], [5.393, -0.321, 38.211]], "species": ["Sc", "Co", "Sc", "Sc", "Sc", "Co", "Co", "Co", "Co", "Sb", "Sc", "Sc", "Sb", "Sb", "Sc", "Al", "Al", "Sb", "Sb", "Sb", "Al", "Al", "Al", "Sb", "Sb", "Sb", "Al", "Al", "Al", "Sb", "Sb", "Sb", "Al", "Al", "Al", "Sb", "Sb", "Sb", "Al", "Al", "Al", "Sb", "Sb", "Sb", "Al", "Al", "Al", "Sb", "Sb", "Sb", "Al", "Al", "Al", "Sb", "Sb", "Sb", "Al", "Al", "Sc", "Sb", "Sb", "Sc", "Sb", "Sc", "Co", "Co", "Sc", "Co", "Sc", "Sc", "Sc", "Co", "Co", "Co", "Co", "Co", "Sc", "Sc", "Sc", "Sc", "Co", "Co", "Co", "Co", "Sc", "Sc", "Sc", "Sc", "Co", "Co", "Co", "Co", "Sc", "Sc", "Sc", "Sc"], "cartesian_positions_angstrom": [[-4.694, 8.348, -15.751], [-6.421, 3.507, -15.729], [1.834, 1.85, -15.621], [-1.448, 5.162, -15.566], [-3.627, 2.881, -15.573], [-1.035, 2.223, -15.593], [1.292, 4.492, -15.585], [-4.103, 5.526, -15.443], [0.653, 0.677, -13.637], [0.07, 3.134, -13.539], [-5.796, 4.278, -13.482], [2.51, 5.083, -13.222], [-4.183, 6.866, -13.172], [-0.073, 6.298, -12.785], [-2.543, 4.276, -12.769], [1.975, 2.094, -11.796], [-2.197, 6.598, -11.064], [2.183, 4.402, -10.269], [-2.216, 4.174, -9.952], [-6.527, 4.544, -9.897], [0.083, 4.354, -8.589], [4.251, 4.367, -8.559], [-4.338, 4.385, -8.364], [-4.364, 6.61, -6.928], [-0.006, 2.186, -6.988], [-4.37, 2.131, -6.954], [-2.185, 2.185, -5.408], [-2.185, 6.555, -5.408], [2.185, 2.185, -5.408], [-2.185, 4.37, -3.863], [-6.555, 4.37, -3.863], [2.185, 4.37, -3.863], [-8.74, 4.37, -2.318], [0.0, 4.37, -2.318], [-4.37, 4.37, -2.318], [0.0, 2.185, -0.772], [-4.37, 2.185, -0.772], [-4.37, 6.555, -0.772], [-2.185, 6.555, 0.772], [-6.555, 6.555, 0.772], [-2.185, 2.185, 0.772], [-6.555, 4.37, 2.318], [2.185, 4.37, 2.318], [-2.185, 4.37, 2.318], [0.0, 4.37, 3.863], [-4.37, 4.37, 3.863], [0.0, 0.0, 3.863], [-4.37, 2.185, 5.408], [-4.37, 6.555, 5.408], [0.0, 2.185, 5.408], [-6.548, 6.408, 6.945], [-2.189, 2.291, 6.902], [-2.191, 6.598, 6.989], [2.238, 4.366, 8.31], [-2.488, 4.397, 8.52], [-6.289, 4.344, 8.643], [-0.08, 4.395, 9.567], [-8.644, 4.378, 9.787], [-2.318, 4.232, 11.46], [-0.08, 6.427, 11.57], [0.003, 2.278, 11.515], [2.079, 4.59, 11.535], [-4.439, 6.722, 11.699], [-6.342, 4.344, 11.796], [1.244, 5.219, 13.797], [-1.119, 3.174, 13.801], [1.855, 2.504, 13.963], [-4.192, 6.307, 14.179], [-0.323, 0.313, 14.006], [-1.634, 5.904, 14.063], [-3.811, 3.668, 14.124], [-6.449, 4.231, 14.218], [-2.649, 4.739, 16.159], [2.823, 3.661, 16.111], [-4.827, 2.534, 16.165], [0.638, 1.478, 16.116], [-3.198, 7.472, 16.268], [-2.075, 1.982, 16.067], [-5.39, 5.307, 16.275], [0.09, 4.173, 16.035], [-4.294, 6.4, 18.356], [1.191, 5.278, 18.257], [-6.489, 4.187, 18.36], [-0.998, 3.103, 18.259], [-0.468, 0.395, 18.307], [-3.708, 3.625, 18.3], [1.694, 2.605, 18.308], [-1.52, 5.807, 18.304], [2.828, 3.661, 20.512], [-4.83, 2.541, 20.424], [0.61, 1.476, 20.506], [-2.632, 4.768, 20.424], [-2.08, 1.984, 20.419], [-5.419, 5.276, 20.428], [0.108, 4.208, 20.469], [-3.224, 7.463, 20.471]]}, "structure_relaxed_in_r2scan": {"lattice_angstrom": [[4.37, 4.37, 0.0], [-8.74, 4.37, 0.0], [5.389, -0.348, 38.192]], "species": ["Sc", "Co", "Sc", "Sc", "Sc", "Co", "Co", "Co", "Co", "Sb", "Sc", "Sc", "Sb", "Sb", "Sc", "Al", "Al", "Sb", "Sb", "Sb", "Al", "Al", "Al", "Sb", "Sb", "Sb", "Al", "Al", "Al", "Sb", "Sb", "Sb", "Al", "Al", "Al", "Sb", "Sb", "Sb", "Al", "Al", "Al", "Sb", "Sb", "Sb", "Al", "Al", "Al", "Sb", "Sb", "Sb", "Al", "Al", "Al", "Sb", "Sb", "Sb", "Al", "Al", "Sc", "Sb", "Sb", "Sc", "Sb", "Sc", "Co", "Co", "Sc", "Co", "Sc", "Sc", "Sc", "Co", "Co", "Co", "Co", "Co", "Sc", "Sc", "Sc", "Sc", "Co", "Co", "Co", "Co", "Sc", "Sc", "Sc", "Sc", "Co", "Co", "Co", "Co", "Sc", "Sc", "Sc", "Sc"], "cartesian_positions_angstrom": [[-4.684, 8.361, -15.739], [-6.414, 3.506, -15.71], [1.84, 1.87, -15.615], [-1.447, 5.184, -15.56], [-3.632, 2.894, -15.561], [-1.006, 2.263, -15.594], [1.293, 4.476, -15.565], [-4.098, 5.576, -15.476], [0.612, 0.716, -13.648], [0.059, 3.154, -13.536], [-5.825, 4.266, -13.481], [2.485, 5.045, -13.228], [-4.209, 6.876, -13.176], [-0.05, 6.332, -12.77], [-2.54, 4.303, -12.781], [1.952, 2.047, -11.778], [-2.198, 6.594, -11.074], [2.19, 4.367, -10.271], [-2.218, 4.168, -9.952], [-6.537, 4.519, -9.877], [0.084, 4.351, -8.594], [4.243, 4.354, -8.546], [-4.334, 4.376, -8.368], [-4.366, 6.595, -6.92], [-0.011, 2.185, -6.981], [-4.366, 2.125, -6.945], [-2.185, 2.185, -5.408], [-2.185, 6.555, -5.408], [2.185, 2.185, -5.408], [-2.185, 4.37, -3.863], [-6.555, 4.37, -3.863], [2.185, 4.37, -3.863], [-8.74, 4.37, -2.318], [0.0, 4.37, -2.318], [-4.37, 4.37, -2.318], [0.0, 2.185, -0.772], [-4.37, 2.185, -0.772], [-4.37, 6.555, -0.772], [-2.185, 6.555, 0.772], [-6.555, 6.555, 0.772], [-2.185, 2.185, 0.772], [-6.555, 4.37, 2.318], [2.185, 4.37, 2.318], [-2.185, 4.37, 2.318], [0.0, 4.37, 3.863], [-4.37, 4.37, 3.863], [0.0, 0.0, 3.863], [-4.37, 2.185, 5.408], [-4.37, 6.555, 5.408], [0.0, 2.185, 5.408], [-6.552, 6.42, 6.955], [-2.182, 2.279, 6.914], [-2.193, 6.613, 6.99], [2.227, 4.367, 8.338], [-2.462, 4.407, 8.49], [-6.31, 4.358, 8.644], [-0.084, 4.387, 9.604], [-8.658, 4.418, 9.82], [-2.396, 4.326, 11.434], [-0.082, 6.452, 11.57], [-0.03, 2.318, 11.55], [2.07, 4.606, 11.563], [-4.472, 6.711, 11.676], [-6.37, 4.327, 11.853], [1.233, 5.194, 13.841], [-1.11, 3.162, 13.857], [1.834, 2.493, 13.98], [-4.164, 6.297, 14.155], [-0.31, 0.296, 14.018], [-1.612, 5.89, 14.07], [-3.801, 3.658, 14.116], [-6.443, 4.209, 14.217], [-2.634, 4.726, 16.15], [2.823, 3.656, 16.102], [-4.83, 2.54, 16.173], [0.646, 1.463, 16.127], [-3.185, 7.468, 16.254], [-2.07, 1.975, 16.072], [-5.375, 5.307, 16.241], [0.096, 4.168, 16.057], [-4.284, 6.385, 18.35], [1.191, 5.274, 18.262], [-6.475, 4.191, 18.35], [-0.998, 3.1, 18.259], [-0.469, 0.38, 18.307], [-3.712, 3.618, 18.294], [1.7, 2.584, 18.302], [-1.517, 5.797, 18.307], [2.836, 3.642, 20.52], [-4.827, 2.544, 20.416], [0.634, 1.461, 20.494], [-2.637, 4.762, 20.421], [-2.082, 1.985, 20.414], [-5.401, 5.277, 20.427], [0.109, 4.195, 20.469], [-3.202, 7.464, 20.465]]}}], "notes_on_the_results": {"notes": ["in cell 2 the two interfaces together are rich in the semiconductor's anions, as the search could choose among a face's endings and add atoms; a real contact with fewer to draw on could have another barrier", "the search could add or remove atoms at the chemical potentials given, as if from a reservoir, and the interface energy includes what that gained; had the two crystals been their only source, with pure elements left over, the same cells would give 0.66 J/m², or less if those elements reacted in turn"]}, "run_times": ["structure search with the learned potential PET-MAD, 2 runs (66 to 96 atoms): 230 to 446 s each on 16 vCPUs (AMD EPYC, Intel Xeon).", "r²SCAN relaxation in our DFT code, 2 runs (66 to 96 atoms): 35 to 138 s each on 16 vCPUs (AMD EPYC, Intel Xeon).", "r²SCAN single point in our DFT code (66 atoms): 114 s on 16 vCPUs (AMD EPYC).", "r²SCAN single point in our DFT code (96 atoms): 110 s on 16 vCPUs (AMD EPYC)."]}